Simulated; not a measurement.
{"material": "amorphous Al₆₉Ta₁₃Zr₁₀Sc₈ oxide", "family": "amorphous high-κ oxides", "design": {"base": "Al", "second": "Sc", "second_percent": 8, "third": "Ta", "third_percent": 13, "fourth": "Zr", "fourth_percent": 10, "nitrogen": 0}, "nominal_atomic_percent": {"Al": 25.75, "O": 62.69, "Sc": 2.99, "Ta": 4.85, "Zr": 3.73}, "method": "One cell of this glass, which learned potentials quenched from the melt and DFT then relaxed. One cell's values scatter about the glass's. Springs kept the hot anions from pairing. So fast a quench leaves more disorder than a real glass has, and the composition may really crystallise or unmix. VASP then calculated the cells in r²SCAN+rVV10 at one k-point, without spin. A cell counts as relaxed if no force is over 0.15 eV/Å. A learned potential proposes how the ions follow a strain or a field, and directions in which it slides are pinned. That can leave one cell's modulus a fifth too high. The moduli are Voigt's averages, an upper bound. Neighbours are counted within 1.32 times the cation's usual distance to its three nearest anions, and their means are over the cations. The mean bond length averages each kind of bond's median. The formation energy is from the elements' crystals and molecules, whose runs had their own cutoff and k-meshes, with no correction. The electrons' responses are plain r²SCAN's. The spectrum is of independent electrons on a finer mesh, with the empty bands raised by HSE06's shift. Tauc's line is fitted where α is 30,000 to 200,000 per cm, and no gap is given where it ends well below the cells' lowest transitions. The index is at 633 nm, from ε∞ in a finite field, with that spectrum's dispersion.", "check_against_measurements": {"summary": "Against measurements on dense films and bulk glasses of oxides and oxynitrides, this method's mean error, and its root-mean-square error in a change, were: density 1% low and 5% (45 cases); Young's modulus 18% low and 21% (29 cases); index 1% high and 3% (34 cases); dielectric constant κ 3% low and 37% (76 cases); Tauc gap 13% low and 23% (31 cases, and 1 with no value). Over amorphous materials of all sorts, they were 1% high and 2% for 50 bond lengths, and 1% high and 13% for 53 coordination numbers. No formation energy or thermal conductivity was compared.", "properties": {"density": {"bar": "met", "least_change_taken_as_resolved": "12%"}, "Young's modulus": {"bar": "missed, with an error in a change of 21% (23% among films), against a bar of 11% and 64% for predicting no change", "least_change_taken_as_resolved": "26%"}, "refractive index": {"bar": "missed, with an error in a change of 4.1% among films, against a bar of 3.5% and 19% for predicting no change", "least_change_taken_as_resolved": "7%"}, "dielectric constant κ": {"bar": "missed, with an error in a change of 37% (45% among films), against a bar of 15% and 90% for predicting no change", "least_change_taken_as_resolved": "57%"}, "Tauc gap": {"bar": "missed, with an error in a change of 23%, against a bar of 9% and 39% for predicting no change", "least_change_taken_as_resolved": "26%"}, "mean bond length": {"bar": "missed, with an error in a change of 2.7% among films, against a bar of 2% and 22% for predicting no change", "least_change_taken_as_resolved": "4%"}, "mean coordination number": {"bar": "missed, with an error in a change of 13% (15% among films), against a bar of 10% and 69% for predicting no change", "least_change_taken_as_resolved": "17%"}}}, "atoms_in_the_cell": {"Al": 26, "O": 64, "Sc": 3, "Ta": 5, "Zr": 4}, "density_g_per_cm3": 4.477, "youngs_modulus_gpa": 117.547, "mean_coordination": 5.053, "mean_bond_length_angstrom": 1.912, "formation_energy_ev_per_atom": -3.26, "static_dielectric_constant": 13.853, "refractive_index": 1.858, "tauc_gap_ev": 5.24, "bulk_modulus_gpa": 102.196, "shear_modulus_gpa": 44.924, "electronic_dielectric_constant": 3.369, "hse06_gap_between_levels_at_gamma_ev": 5.336, "failures": [], "structure_from_the_learned_potential": {"cubic_cell_side_angstrom": 10.521, "positions_angstrom": {"Al": [[9.282, 6.333, 5.497], [4.166, 8.347, 1.512], [1.488, 8.027, 10.201], [6.198, 0.664, 1.268], [6.137, 6.096, 5.865], [5.393, 1.846, 4.298], [0.723, 0.963, 1.541], [6.211, 2.869, 6.536], [8.685, 2.754, 1.578], [1.376, 4.774, 4.296], [10.136, 3.403, 9.76], [6.37, 8.302, 0.048], [3.443, 0.818, 2.354], [5.843, 9.691, 3.679], [3.802, 6.407, 3.635], [3.763, 9.906, 9.222], [7.409, 5.156, 0.156], [1.282, 5.296, 8.85], [5.593, 8.462, 7.093], [9.163, 0.391, 6.603], [9.044, 8.944, 4.073], [4.258, 2.167, 10.025], [3.009, 6.462, 6.553], [9.309, 9.028, 0.253], [5.947, 4.155, 8.593], [1.816, 3.493, 1.205]], "O": [[6.944, 2.161, 5.198], [5.453, 6.318, 4.213], [7.773, 0.032, 7.571], [2.285, 8.115, 6.442], [6.636, 0.763, 3.216], [7.311, 8.554, 3.582], [0.732, 2.344, 0.225], [1.776, 3.365, 5.398], [3.008, 0.995, 9.587], [3.562, 8.092, 3.242], [7.71, 6.963, 10.507], [3.816, 5.394, 2.207], [2.129, 2.014, 2.236], [9.443, 1.893, 9.045], [5.083, 3.315, 3.405], [2.108, 10.206, 1.781], [9.438, 6.612, 7.259], [4.965, 9.932, 2.036], [8.95, 4.144, 0.439], [7.547, 9.653, 0.45], [4.682, 2.284, 5.925], [6.439, 8.304, 8.751], [4.737, 1.83, 1.395], [5.24, 9.286, 5.344], [2.509, 7.774, 1.073], [3.43, 3.582, 0.424], [7.706, 5.902, 4.813], [10.307, 4.47, 8.377], [9.787, 1.55, 2.367], [10.426, 10.436, 0.196], [4.385, 3.185, 8.493], [1.821, 9.56, 4.4], [10.403, 5.031, 5.235], [1.035, 4.347, 2.599], [8.242, 3.406, 3.102], [0.07, 10.258, 7.394], [1.057, 4.83, 0.044], [1.234, 7.012, 8.797], [6.898, 2.673, 8.126], [2.796, 5.753, 4.905], [7.081, 7.451, 6.663], [8.812, 10.394, 4.96], [2.64, 0.741, 6.51], [1.064, 6.787, 3.206], [9.871, 7.951, 5.243], [2.457, 5.053, 7.53], [5.565, 0.796, 9.86], [4.281, 9.565, 7.57], [6.63, 5.108, 1.849], [8.843, 6.514, 2.528], [5.805, 7.538, 1.659], [1.335, 2.458, 7.974], [0.031, 7.776, 0.694], [4.692, 6.897, 6.744], [4.575, 8.77, 10.33], [5.945, 4.585, 6.763], [10.16, 9.258, 2.757], [7.502, 1.791, 0.75], [1.958, 9.386, 9.188], [9.273, 8.471, 9.012], [4.072, 0.579, 4.049], [5.926, 4.071, 10.387], [7.338, 5.327, 8.816], [9.475, 2.06, 5.985]], "Sc": [[0.363, 8.239, 7.308], [0.052, 5.903, 1.674], [0.1, 3.506, 6.619]], "Ta": [[3.261, 9.796, 5.675], [1.443, 8.583, 2.801], [4.924, 4.001, 1.699], [8.001, 7.149, 8.422], [7.079, 6.612, 3.02]], "Zr": [[8.596, 1.803, 4.129], [3.016, 2.834, 6.912], [0.923, 0.731, 9.042], [7.534, 1.08, 9.188]]}}, "structure_relaxed_by_dft": {"cubic_cell_side_angstrom": 10.51, "positions_angstrom": {"Al": [[9.277, 6.338, 5.485], [4.154, 8.339, 1.508], [1.491, 8.023, 10.189], [6.194, 0.653, 1.271], [6.139, 6.085, 5.866], [5.391, 1.838, 4.293], [0.723, 0.965, 1.538], [6.188, 2.84, 6.543], [8.659, 2.741, 1.569], [1.383, 4.788, 4.288], [10.111, 3.382, 9.742], [6.36, 8.285, 0.054], [3.443, 0.815, 2.344], [5.827, 9.679, 3.67], [3.802, 6.408, 3.634], [3.785, 9.919, 9.217], [7.402, 5.149, 0.159], [1.281, 5.299, 8.851], [5.604, 8.464, 7.085], [9.153, 0.398, 6.589], [9.029, 8.948, 4.057], [4.258, 2.173, 10.013], [3.016, 6.456, 6.558], [9.303, 9.025, 0.277], [5.951, 4.149, 8.584], [1.813, 3.492, 1.201]], "O": [[6.936, 2.157, 5.199], [5.452, 6.317, 4.215], [7.748, 0.017, 7.534], [2.285, 8.102, 6.446], [6.625, 0.76, 3.204], [7.304, 8.552, 3.568], [0.729, 2.346, 0.217], [1.784, 3.38, 5.393], [3.002, 1.011, 9.56], [3.564, 8.096, 3.246], [7.708, 6.957, 10.51], [3.802, 5.398, 2.21], [2.133, 2.012, 2.222], [9.423, 1.871, 9.033], [5.071, 3.309, 3.403], [2.106, 10.192, 1.782], [9.434, 6.599, 7.247], [4.951, 9.927, 2.026], [8.935, 4.128, 0.434], [7.532, 9.645, 0.457], [4.666, 2.251, 5.917], [6.429, 8.285, 8.749], [4.734, 1.825, 1.382], [5.245, 9.268, 5.337], [2.504, 7.763, 1.078], [3.427, 3.582, 0.418], [7.701, 5.887, 4.818], [10.299, 4.465, 8.381], [9.773, 1.555, 2.359], [10.425, 10.422, 0.197], [4.392, 3.181, 8.481], [1.802, 9.538, 4.405], [10.4, 5.041, 5.222], [1.035, 4.333, 2.6], [8.195, 3.403, 3.083], [0.063, 10.245, 7.384], [1.071, 4.836, 0.054], [1.22, 7.014, 8.787], [6.896, 2.659, 8.126], [2.801, 5.76, 4.907], [7.089, 7.455, 6.652], [8.808, 10.397, 4.944], [2.616, 0.733, 6.505], [1.069, 6.771, 3.212], [9.86, 7.957, 5.226], [2.453, 5.05, 7.529], [5.538, 0.772, 9.832], [4.29, 9.567, 7.558], [6.616, 5.114, 1.84], [8.849, 6.494, 2.551], [5.79, 7.529, 1.658], [1.319, 2.455, 7.956], [0.035, 7.76, 0.692], [4.7, 6.892, 6.744], [4.57, 8.758, 10.318], [5.948, 4.567, 6.754], [10.131, 9.243, 2.727], [7.483, 1.783, 0.73], [1.976, 9.381, 9.183], [9.253, 8.476, 9.025], [4.072, 0.565, 4.043], [5.92, 4.061, 10.379], [7.344, 5.316, 8.813], [9.47, 2.07, 5.988]], "Sc": [[0.36, 8.234, 7.287], [0.059, 5.892, 1.673], [0.097, 3.525, 6.616]], "Ta": [[3.267, 9.785, 5.671], [1.438, 8.576, 2.802], [4.913, 4.002, 1.697], [8.0, 7.143, 8.418], [7.072, 6.608, 3.026]], "Zr": [[8.593, 1.817, 4.13], [3.008, 2.829, 6.912], [0.927, 0.725, 9.022], [7.518, 1.045, 9.171]]}}, "run_times": ["melt and quench on the learned potential PET-MAD-S 1.6 (with VASP's single points, to correct its pressure), 6 runs (99 to 102 atoms): 8,075 to 8,528 s each on 4 vCPUs (AMD EPYC).", "r²SCAN+rVV10 relaxation in VASP, 6 runs (99 to 102 atoms): 327 to 1,698 s each on 16 vCPUs (AMD EPYC).", "r²SCAN response to a field in VASP, 4 runs (99 to 102 atoms): 1,435 to 2,393 s each on 16 vCPUs (AMD EPYC).", "r²SCAN+rVV10 force constants in VASP, 4 runs (99 to 102 atoms): 698 to 864 s each on 16 vCPUs (AMD EPYC).", "r²SCAN+rVV10 elastic constants in VASP, 6 runs (99 to 102 atoms): 696 to 1,580 s each on 16 vCPUs (AMD EPYC, Intel Xeon).", "HSE06 levels in VASP, 4 runs (99 to 102 atoms): 145 to 694 s each on 16 vCPUs (AMD EPYC).", "r²SCAN optical spectrum in VASP, 4 runs (99 to 102 atoms): 591 to 771 s each on 16 vCPUs (AMD EPYC, Intel Xeon)."]}